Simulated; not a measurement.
{"material": "amorphous Tm₂O₃ on 4H-SiC", "family": "amorphous insulators on GaN and silicon carbide", "design": {"channel": "4H-SiC", "host": "Tm", "guest": null, "share": 0.5, "nitrogen": 0}, "what": "one periodic stack of amorphous Tm₂O₃ and 4H-SiC(0001), with two interfaces", "formula": "Tm36C120H24O66Si120", "method": "Quenched from the melt with the learned potential PET-MAD, and partly relaxed in r²SCAN (our DFT code) with the channel's inner planes held. The barriers use this stack's line-up, HSE06 edges for the channel, and dielectric-dependent PBE0 edges for the vibrating glass. The channel is two mirrored halves, whose backs are capped with hydrogen and face each other across a gap.", "check_against_measurements": {"summary": "Barriers for holes were compared with 18 photoemission values from three groups, mostly of simple oxides on GaN. A change of insulator within one group's values was 0.63 eV off, against 1.03 eV for predicting no change, but among the metal oxides alone it was hardly better than predicting no change. Barriers for electrons failed the same check (1.6 eV off, no better than no change), and oxynitrides, the interface's own dipole and the other properties are unchecked.", "properties": {"barrier for holes": {"bar": "missed, with an error in a change of 0.63 eV, where 0.5 was allowed and predicting no change gives 1.03", "least_change_taken_as_resolved": "0.65 eV"}}, "failed": {"barrier for electrons": "an error in a change of 1.63 eV, against a bar of 0.50 and 1.60 for predicting no change"}}, "known_limit": "Against 12 measured cases on GaN and SiC, ten of this method's conduction edges were within about 0.8 eV, as often high as low. MgO's was about 3 eV too low, and that of an oxide of Al and Ti 1.5 eV too high. So a change in the barrier for electrons between insulators was no better than predicting none. Where our DFT code holds a lanthanide's 4f shell in the core, it uses pslibrary's PAW files with an added f projector. That projector was set by agreement with VASP, so a repeat in VASP isn't wholly independent.", "caveats": ["The learned potential treated Tm as Lu. DFT has Tm with its 4f shell in the core, so the edges leave out any 4f levels.", "By our own rule, a cell is partly crystallised if its cations' strongest Bragg peak is over half a perfect crystal's. Glassy ones have 0.15 to 0.4 of it, and some lie between.", "The hybrid's gaps of these glasses can miss those of real films by about 2 eV either way. Silica's is 9.9 eV against a measured 8.9 (Afanas'ev and Stesmans, 2000), and MgO's barriers on GaN are 2.3 eV for holes and 0.1 for electrons, against a measured 1.2 and 2.8 (Supardan and colleagues, 2019)."], "quench_ps": 14.1, "partly_crystallised": false, "strongest_bragg_peak_of_the_cations": 0.434, "barriers_ev": {"electrons": -0.11, "holes": 2.632}, "r2scan_gap_at_one_k_point_ev": 1.789, "largest_force_left_ev_angstrom": 0.083, "structure_from_learned_potential": {"lattice_angstrom": [[9.228, 5.328, 0.0], [-9.228, 5.328, 0.0], [0.0, 0.0, 44.701]], "sites_fractional": [["Si", 0.0009, 0.5015, 0.6152], ["Si", 0.1674, 0.836, 0.6117], ["Si", 0.9991, 0.0017, 0.6137], ["Si", 0.1648, 0.3342, 0.6121], ["Si", 0.3326, 0.6687, 0.6136], ["Si", 0.3308, 0.1642, 0.6127], ["Si", 0.4981, 0.4985, 0.6133], ["Si", 0.6679, 0.8366, 0.6149], ["Si", 0.4995, 0.0007, 0.6136], ["Si", 0.6649, 0.333, 0.6125], ["Si", 0.8326, 0.6662, 0.6136], ["Si", 0.8331, 0.1715, 0.6146], ["C", 0.1663, 0.6674, 0.5993], ["C", 0.3345, 0.0004, 0.5983], ["C", 0.1645, 0.1663, 0.5987], ["C", 0.3337, 0.502, 0.5993], ["C", 0.5011, 0.8342, 0.5998], ["C", 0.4984, 0.3335, 0.5988], ["C", 0.666, 0.6679, 0.6003], ["C", 0.8326, 0.0027, 0.6002], ["C", 0.6661, 0.1668, 0.5993], ["C", 0.8337, 0.501, 0.5997], ["C", 0.998, 0.8341, 0.5993], ["C", 0.9983, 0.335, 0.5992], ["Si", 0.1665, 0.6663, 0.557], ["Si", 0.3338, 0.0001, 0.5565], ["Si", 0.1659, 0.1663, 0.5567], ["Si", 0.3335, 0.5006, 0.5569], ["Si", 0.5003, 0.8335, 0.5572], ["Si", 0.4996, 0.3335, 0.5567], ["Si", 0.6665, 0.667, 0.5573], ["Si", 0.8331, 0.0006, 0.5574], ["Si", 0.6666, 0.1665, 0.557], ["Si", 0.8338, 0.5003, 0.5571], ["Si", 0.9993, 0.8334, 0.5569], ["Si", 0.9992, 0.3335, 0.557], ["C", 0.1667, 0.5, 0.5428], ["C", 0.3333, 0.8333, 0.5428], ["C", 0.1667, 1.0, 0.5428], ["C", 0.3333, 0.3333, 0.5428], ["C", 0.5, 0.6667, 0.5428], ["C", 0.5, 0.1667, 0.5428], ["C", 0.6667, 0.5, 0.5428], ["C", 0.8333, 0.8333, 0.5428], ["C", 0.6667, 1.0, 0.5428], ["C", 0.8333, 0.3333, 0.5428], ["C", 0.0, 0.6667, 0.5428], ["C", 0.0, 0.1667, 0.5428], ["Si", 0.1667, 0.5, 0.5004], ["Si", 0.3333, 0.8333, 0.5004], ["Si", 0.1667, 1.0, 0.5004], ["Si", 0.3333, 0.3333, 0.5004], ["Si", 0.5, 0.6667, 0.5004], ["Si", 0.5, 0.1667, 0.5004], ["Si", 0.6667, 0.5, 0.5004], ["Si", 0.8333, 0.8333, 0.5004], ["Si", 0.6667, 1.0, 0.5004], ["Si", 0.8333, 0.3333, 0.5004], ["Si", 0.0, 0.6667, 0.5004], ["Si", 0.0, 0.1667, 0.5004], ["C", 0.1667, 0.6667, 0.4863], ["C", 0.3333, 0.0, 0.4863], ["C", 0.1667, 0.1667, 0.4863], ["C", 0.3333, 0.5, 0.4863], ["C", 0.5, 0.8333, 0.4863], ["C", 0.5, 0.3333, 0.4863], ["C", 0.6667, 0.6667, 0.4863], ["C", 0.8333, 0.0, 0.4863], ["C", 0.6667, 0.1667, 0.4863], ["C", 0.8333, 0.5, 0.4863], ["C", 0.0, 0.8333, 0.4863], ["C", 0.0, 0.3333, 0.4863], ["Si", 0.1667, 0.6667, 0.4441], ["Si", 0.3333, 0.0, 0.4441], ["Si", 0.1667, 0.1667, 0.4441], ["Si", 0.3333, 0.5, 0.4441], ["Si", 0.5, 0.8333, 0.4441], ["Si", 0.5, 0.3333, 0.4441], ["Si", 0.6667, 0.6667, 0.4441], ["Si", 0.8333, 0.0, 0.4441], ["Si", 0.6667, 0.1667, 0.4441], ["Si", 0.8333, 0.5, 0.4441], ["Si", 0.0, 0.8333, 0.4441], ["Si", 0.0, 0.3333, 0.4441], ["C", 1.0, 0.5, 0.4301], ["C", 0.1667, 0.8333, 0.4301], ["C", 0.0, 0.0, 0.4301], ["C", 0.1667, 0.3333, 0.4301], ["C", 0.3333, 0.6667, 0.4301], ["C", 0.3333, 0.1667, 0.4301], ["C", 0.5, 0.5, 0.4301], ["C", 0.6667, 0.8333, 0.4301], ["C", 0.5, 1.0, 0.4301], ["C", 0.6667, 0.3333, 0.4301], ["C", 0.8333, 0.6667, 0.4301], ["C", 0.8333, 0.1667, 0.4301], ["Si", 1.0, 0.5, 0.3877], ["Si", 0.1667, 0.8333, 0.3877], ["Si", 0.0, 0.0, 0.3877], ["Si", 0.1667, 0.3333, 0.3877], ["Si", 0.3333, 0.6667, 0.3877], ["Si", 0.3333, 0.1667, 0.3877], ["Si", 0.5, 0.5, 0.3877], ["Si", 0.6667, 0.8333, 0.3877], ["Si", 0.5, 1.0, 0.3877], ["Si", 0.6667, 0.3333, 0.3877], ["Si", 0.8333, 0.6667, 0.3877], ["Si", 0.8333, 0.1667, 0.3877], ["C", 0.1667, 0.6667, 0.3736], ["C", 0.3333, 0.0, 0.3736], ["C", 0.1667, 0.1667, 0.3736], ["C", 0.3333, 0.5, 0.3736], ["C", 0.5, 0.8333, 0.3736], ["C", 0.5, 0.3333, 0.3736], ["C", 0.6667, 0.6667, 0.3736], ["C", 0.8333, 0.0, 0.3736], ["C", 0.6667, 0.1667, 0.3736], ["C", 0.8333, 0.5, 0.3736], ["C", 0.0, 0.8333, 0.3736], ["C", 0.0, 0.3333, 0.3736], ["H", 0.1667, 0.6667, 0.3497], ["H", 0.3333, 0.0, 0.3497], ["H", 0.1667, 0.1667, 0.3497], ["H", 0.3333, 0.5, 0.3497], ["H", 0.5, 0.8333, 0.3497], ["H", 0.5, 0.3333, 0.3497], ["H", 0.6667, 0.6667, 0.3497], ["H", 0.8333, 0.0, 0.3497], ["H", 0.6667, 0.1667, 0.3497], ["H", 0.8333, 0.5, 0.3497], ["H", 0.0, 0.8333, 0.3497], ["H", 0.0, 0.3333, 0.3497], ["Si", 0.0005, 0.5008, 0.9994], ["Si", 0.1671, 0.8337, 0.9996], ["Si", 0.998, 0.9984, 0.9997], ["Si", 0.1607, 0.3285, 0.9995], ["Si", 0.3308, 0.6696, 0.003], ["Si", 0.3281, 0.1629, 0.9993], ["Si", 0.4952, 0.5019, 0.9997], ["Si", 0.6686, 0.8377, 0.999], ["Si", 0.5006, 0.0026, 0.9991], ["Si", 0.6641, 0.3335, 0.9987], ["Si", 0.8309, 0.6667, 0.9981], ["Si", 0.832, 0.1685, 0.0002], ["C", 0.1631, 0.6672, 0.0149], ["C", 0.3332, 0.0007, 0.0139], ["C", 0.1643, 0.1647, 0.0139], ["C", 0.3288, 0.4985, 0.014], ["C", 0.5016, 0.8363, 0.0141], ["C", 0.4966, 0.3335, 0.0124], ["C", 0.6639, 0.6673, 0.0132], ["C", 0.8337, 0.0023, 0.0139], ["C", 0.6657, 0.1687, 0.0137], ["C", 0.8316, 0.4997, 0.0129], ["C", 0.9987, 0.8324, 0.0133], ["C", 0.9984, 0.3336, 0.0141], ["Si", 0.1654, 0.6667, 0.0567], ["Si", 0.3333, 0.0002, 0.0561], ["Si", 0.1662, 0.1661, 0.0562], ["Si", 0.3325, 0.4993, 0.0564], ["Si", 0.501, 0.8344, 0.0563], ["Si", 0.4996, 0.3333, 0.0557], ["Si", 0.6662, 0.6668, 0.0558], ["Si", 0.8335, 0.0004, 0.0562], ["Si", 0.6665, 0.1672, 0.0561], ["Si", 0.833, 0.4999, 0.0556], ["Si", 0.9997, 0.833, 0.0558], ["Si", 0.9997, 0.3334, 0.0562], ["C", 0.1667, 0.5, 0.0703], ["C", 0.3333, 0.8333, 0.0703], ["C", 0.1667, 1.0, 0.0703], ["C", 0.3333, 0.3333, 0.0703], ["C", 0.5, 0.6667, 0.0703], ["C", 0.5, 0.1667, 0.0703], ["C", 0.6667, 0.5, 0.0703], ["C", 0.8333, 0.8333, 0.0703], ["C", 0.6667, 1.0, 0.0703], ["C", 0.8333, 0.3333, 0.0703], ["C", 0.0, 0.6667, 0.0703], ["C", 0.0, 0.1667, 0.0703], ["Si", 0.1667, 0.5, 0.1127], ["Si", 0.3333, 0.8333, 0.1127], ["Si", 0.1667, 1.0, 0.1127], ["Si", 0.3333, 0.3333, 0.1127], ["Si", 0.5, 0.6667, 0.1127], ["Si", 0.5, 0.1667, 0.1127], ["Si", 0.6667, 0.5, 0.1127], ["Si", 0.8333, 0.8333, 0.1127], ["Si", 0.6667, 1.0, 0.1127], ["Si", 0.8333, 0.3333, 0.1127], ["Si", 0.0, 0.6667, 0.1127], ["Si", 0.0, 0.1667, 0.1127], ["C", 0.1667, 0.6667, 0.1268], ["C", 0.3333, 0.0, 0.1268], ["C", 0.1667, 0.1667, 0.1268], ["C", 0.3333, 0.5, 0.1268], ["C", 0.5, 0.8333, 0.1268], ["C", 0.5, 0.3333, 0.1268], ["C", 0.6667, 0.6667, 0.1268], ["C", 0.8333, 0.0, 0.1268], ["C", 0.6667, 0.1667, 0.1268], ["C", 0.8333, 0.5, 0.1268], ["C", 0.0, 0.8333, 0.1268], ["C", 0.0, 0.3333, 0.1268], ["Si", 0.1667, 0.6667, 0.169], ["Si", 0.3333, 0.0, 0.169], ["Si", 0.1667, 0.1667, 0.169], ["Si", 0.3333, 0.5, 0.169], ["Si", 0.5, 0.8333, 0.169], ["Si", 0.5, 0.3333, 0.169], ["Si", 0.6667, 0.6667, 0.169], ["Si", 0.8333, 0.0, 0.169], ["Si", 0.6667, 0.1667, 0.169], ["Si", 0.8333, 0.5, 0.169], ["Si", 0.0, 0.8333, 0.169], ["Si", 0.0, 0.3333, 0.169], ["C", 1.0, 0.5, 0.1829], ["C", 0.1667, 0.8333, 0.1829], ["C", 0.0, 0.0, 0.1829], ["C", 0.1667, 0.3333, 0.1829], ["C", 0.3333, 0.6667, 0.1829], ["C", 0.3333, 0.1667, 0.1829], ["C", 0.5, 0.5, 0.1829], ["C", 0.6667, 0.8333, 0.1829], ["C", 0.5, 1.0, 0.1829], ["C", 0.6667, 0.3333, 0.1829], ["C", 0.8333, 0.6667, 0.1829], ["C", 0.8333, 0.1667, 0.1829], ["Si", 1.0, 0.5, 0.2253], ["Si", 0.1667, 0.8333, 0.2253], ["Si", 0.0, 0.0, 0.2253], ["Si", 0.1667, 0.3333, 0.2253], ["Si", 0.3333, 0.6667, 0.2253], ["Si", 0.3333, 0.1667, 0.2253], ["Si", 0.5, 0.5, 0.2253], ["Si", 0.6667, 0.8333, 0.2253], ["Si", 0.5, 1.0, 0.2253], ["Si", 0.6667, 0.3333, 0.2253], ["Si", 0.8333, 0.6667, 0.2253], ["Si", 0.8333, 0.1667, 0.2253], ["C", 0.1667, 0.6667, 0.2394], ["C", 0.3333, 0.0, 0.2394], ["C", 0.1667, 0.1667, 0.2394], ["C", 0.3333, 0.5, 0.2394], ["C", 0.5, 0.8333, 0.2394], ["C", 0.5, 0.3333, 0.2394], ["C", 0.6667, 0.6667, 0.2394], ["C", 0.8333, 0.0, 0.2394], ["C", 0.6667, 0.1667, 0.2394], ["C", 0.8333, 0.5, 0.2394], ["C", 0.0, 0.8333, 0.2394], ["C", 0.0, 0.3333, 0.2394], ["H", 0.1667, 0.6667, 0.2634], ["H", 0.3333, 0.0, 0.2634], ["H", 0.1667, 0.1667, 0.2634], ["H", 0.3333, 0.5, 0.2634], ["H", 0.5, 0.8333, 0.2634], ["H", 0.5, 0.3333, 0.2634], ["H", 0.6667, 0.6667, 0.2634], ["H", 0.8333, 0.0, 0.2634], ["H", 0.6667, 0.1667, 0.2634], ["H", 0.8333, 0.5, 0.2634], ["H", 0.0, 0.8333, 0.2634], ["H", 0.0, 0.3333, 0.2634], ["O", 0.8643, 0.4573, 0.8619], ["Tm", 0.3518, 0.7467, 0.8082], ["Tm", 0.8219, 0.2781, 0.7459], ["O", 0.6589, 0.3277, 0.9613], ["O", 0.3417, 0.4053, 0.9019], ["O", 0.6714, 0.8405, 0.6525], ["Tm", 0.5566, 0.156, 0.8081], ["O", 0.6041, 0.3864, 0.8254], ["O", 0.2251, 0.8677, 0.9026], ["Tm", 0.4758, 0.3236, 0.9327], ["O", 0.9659, 0.2085, 0.769], ["O", 0.1676, 0.8438, 0.6482], ["O", 0.8318, 0.6636, 0.6512], ["O", 0.4738, 0.307, 0.6995], ["Tm", 0.8423, 0.343, 0.9368], ["O", 0.1559, 0.3219, 0.963], ["O", 0.1156, 0.7595, 0.7062], ["Tm", 0.1273, 0.6642, 0.7465], ["Tm", 0.5514, 0.54, 0.8044], ["O", 0.4959, 0.9985, 0.6503], ["Tm", 0.0805, 0.4122, 0.685], ["O", 0.074, 0.3192, 0.8431], ["Tm", 0.8417, 0.2243, 0.8528], ["O", 0.9539, 0.929, 0.7787], ["O", 0.9791, 0.6895, 0.7735], ["O", 0.4816, 0.5025, 0.962], ["O", 0.7414, 0.7295, 0.827], ["O", 0.4191, 0.0214, 0.709], ["Tm", 0.3747, 0.0025, 0.8674], ["Tm", 0.4105, 0.5745, 0.7432], ["O", 0.6532, 0.4902, 0.9079], ["O", 0.0352, 0.8028, 0.8446], ["O", 0.9914, 0.9942, 0.6508], ["O", 0.8425, 0.3292, 0.802], ["O", 0.0198, 0.4484, 0.7291], ["O", 0.1804, 0.8405, 0.9631], ["O", 0.611, 0.1484, 0.8548], ["O", 0.0564, 0.0661, 0.9002], ["O", 0.4976, 0.4963, 0.6508], ["O", 0.4421, 0.1867, 0.896], ["Tm", 0.002, 0.8259, 0.6774], ["Tm", 0.6333, 0.3611, 0.8707], ["O", 0.3176, 0.1545, 0.962], ["Tm", 0.1245, 0.8812, 0.8004], ["O", 0.5677, 0.9507, 0.7964], ["Tm", 0.3642, 0.8369, 0.9356], ["Tm", 0.3164, 0.8412, 0.6805], ["O", 0.7062, 0.5144, 0.7728], ["O", 0.9995, 0.9978, 0.9626], ["Tm", 0.0834, 0.3984, 0.7995], ["Tm", 0.1204, 0.2826, 0.8864], ["O", 0.0033, 0.4936, 0.9627], ["Tm", 0.6718, 0.4857, 0.6804], ["Tm", 0.8527, 0.5319, 0.8108], ["O", 0.6602, 0.3304, 0.6488], ["Tm", 0.2867, 0.5065, 0.9382], ["O", 0.1014, 0.6027, 0.8188], ["Tm", 0.7516, 0.9108, 0.8015], ["Tm", 0.8434, 0.0285, 0.6816], ["O", 0.1726, 0.5238, 0.8953], ["Tm", 0.8024, 0.722, 0.75], ["Tm", 0.3855, 0.6175, 0.8742], ["Tm", 0.2841, 0.2797, 0.6792], ["O", 0.3377, 0.6781, 0.6506], ["O", 0.4045, 0.3993, 0.7674], ["O", 0.5011, 0.0028, 0.9628], ["O", 0.782, 0.8399, 0.9027], ["O", 0.3209, 0.6746, 0.9668], ["O", 0.4298, 0.7665, 0.7151], ["O", 0.9099, 0.9006, 0.7143], ["Tm", 0.0321, 0.093, 0.744], ["O", 0.0083, 0.5021, 0.6513], ["O", 0.4645, 0.7149, 0.9157], ["Tm", 0.4958, 0.9563, 0.7451], ["O", 0.8959, 0.2238, 0.9018], ["O", 0.8218, 0.6674, 0.9622], ["O", 0.5851, 0.1823, 0.7613], ["O", 0.7337, 0.3744, 0.7133], ["Tm", 0.8861, 0.8735, 0.8621], ["Tm", 0.1571, 0.9874, 0.9328], ["O", 0.831, 0.1731, 0.963], ["O", 0.8388, 0.0253, 0.8419], ["O", 0.4084, 0.5923, 0.8275], ["O", 0.3363, 0.7806, 0.8567], ["O", 0.6162, 0.7257, 0.7705], ["O", 0.287, 0.8561, 0.7721], ["O", 0.3235, 0.1575, 0.6484], ["O", 0.3345, 0.0372, 0.8224], ["O", 0.8303, 0.1758, 0.6516], ["Tm", 0.6016, 0.1702, 0.6842], ["O", 0.1675, 0.3387, 0.6482], ["Tm", 0.8608, 0.0267, 0.9315], ["Tm", 0.668, 0.6743, 0.9335], ["Tm", 0.094, 0.6505, 0.8664], ["O", 0.0562, 0.1963, 0.7016], ["O", 0.3054, 0.4792, 0.7007], ["O", 0.7203, 0.0886, 0.7155], ["Tm", 0.4955, 0.6658, 0.6791], ["Tm", 0.5493, 0.3465, 0.7438], ["O", 0.2554, 0.5785, 0.7723], ["O", 0.6863, 0.8523, 0.9625], ["O", 0.6277, 0.6136, 0.7133]]}, "structure_after_r2scan": {"lattice_angstrom": [[9.228, 5.328, 0.0], [-9.228, 5.328, 0.0], [0.0, 0.0, 44.701]], "sites_fractional": [["Si", 0.0009, 0.5011, 0.6149], ["Si", 0.1689, 0.8351, 0.6116], ["Si", 0.0017, 0.0008, 0.6135], ["Si", 0.1649, 0.334, 0.6118], ["Si", 0.333, 0.669, 0.6135], ["Si", 0.3328, 0.1637, 0.6128], ["Si", 0.4979, 0.4973, 0.6131], ["Si", 0.6695, 0.8367, 0.6147], ["Si", 0.5005, 0.0002, 0.6127], ["Si", 0.6651, 0.3318, 0.6123], ["Si", 0.8318, 0.6639, 0.6137], ["Si", 0.8334, 0.1698, 0.6145], ["C", 0.1667, 0.6667, 0.5992], ["C", 0.335, 0.9999, 0.5981], ["C", 0.1663, 0.1664, 0.5989], ["C", 0.3338, 0.5019, 0.5993], ["C", 0.502, 0.8336, 0.5997], ["C", 0.4992, 0.3329, 0.5988], ["C", 0.6661, 0.6672, 0.6004], ["C", 0.8347, 0.0024, 0.6004], ["C", 0.6673, 0.1665, 0.5992], ["C", 0.8335, 0.4997, 0.5996], ["C", 0.9986, 0.8323, 0.5995], ["C", 0.9981, 0.334, 0.5993], ["Si", 0.1666, 0.6662, 0.5569], ["Si", 0.3339, 0.0001, 0.5564], ["Si", 0.1662, 0.1662, 0.5568], ["Si", 0.3336, 0.5006, 0.5569], ["Si", 0.5004, 0.8332, 0.5571], ["Si", 0.4997, 0.3333, 0.5567], ["Si", 0.6665, 0.6668, 0.5573], ["Si", 0.8335, 0.0007, 0.5574], ["Si", 0.667, 0.1666, 0.5569], ["Si", 0.8337, 0.5001, 0.5571], ["Si", 0.9994, 0.8329, 0.5569], ["Si", 0.9989, 0.3332, 0.5571], ["C", 0.1667, 0.5, 0.5428], ["C", 0.3333, 0.8333, 0.5428], ["C", 0.1667, 1.0, 0.5428], ["C", 0.3333, 0.3333, 0.5428], ["C", 0.5, 0.6667, 0.5428], ["C", 0.5, 0.1667, 0.5428], ["C", 0.6667, 0.5, 0.5428], ["C", 0.8333, 0.8333, 0.5428], ["C", 0.6667, 1.0, 0.5428], ["C", 0.8333, 0.3333, 0.5428], ["C", 0.0, 0.6667, 0.5428], ["C", 0.0, 0.1667, 0.5428], ["Si", 0.1667, 0.5, 0.5004], ["Si", 0.3333, 0.8333, 0.5004], ["Si", 0.1667, 1.0, 0.5004], ["Si", 0.3333, 0.3333, 0.5004], ["Si", 0.5, 0.6667, 0.5004], ["Si", 0.5, 0.1667, 0.5004], ["Si", 0.6667, 0.5, 0.5004], ["Si", 0.8333, 0.8333, 0.5004], ["Si", 0.6667, 1.0, 0.5004], ["Si", 0.8333, 0.3333, 0.5004], ["Si", 0.0, 0.6667, 0.5004], ["Si", 0.0, 0.1667, 0.5004], ["C", 0.1667, 0.6667, 0.4863], ["C", 0.3333, 0.0, 0.4863], ["C", 0.1667, 0.1667, 0.4863], ["C", 0.3333, 0.5, 0.4863], ["C", 0.5, 0.8333, 0.4863], ["C", 0.5, 0.3333, 0.4863], ["C", 0.6667, 0.6667, 0.4863], ["C", 0.8333, 0.0, 0.4863], ["C", 0.6667, 0.1667, 0.4863], ["C", 0.8333, 0.5, 0.4863], ["C", 0.0, 0.8333, 0.4863], ["C", 0.0, 0.3333, 0.4863], ["Si", 0.1667, 0.6667, 0.4441], ["Si", 0.3333, 0.0, 0.4441], ["Si", 0.1667, 0.1667, 0.4441], ["Si", 0.3333, 0.5, 0.4441], ["Si", 0.5, 0.8333, 0.4441], ["Si", 0.5, 0.3333, 0.4441], ["Si", 0.6667, 0.6667, 0.4441], ["Si", 0.8333, 0.0, 0.4441], ["Si", 0.6667, 0.1667, 0.4441], ["Si", 0.8333, 0.5, 0.4441], ["Si", 0.0, 0.8333, 0.4441], ["Si", 0.0, 0.3333, 0.4441], ["C", 1.0, 0.5, 0.4301], ["C", 0.1667, 0.8333, 0.4301], ["C", 0.0, 0.0, 0.4301], ["C", 0.1667, 0.3333, 0.4301], ["C", 0.3333, 0.6667, 0.4301], ["C", 0.3333, 0.1667, 0.4301], ["C", 0.5, 0.5, 0.4301], ["C", 0.6667, 0.8333, 0.4301], ["C", 0.5, 1.0, 0.4301], ["C", 0.6667, 0.3333, 0.4301], ["C", 0.8333, 0.6667, 0.4301], ["C", 0.8333, 0.1667, 0.4301], ["Si", 1.0, 0.5, 0.3877], ["Si", 0.1667, 0.8333, 0.3877], ["Si", 0.0, 0.0, 0.3877], ["Si", 0.1667, 0.3333, 0.3877], ["Si", 0.3333, 0.6667, 0.3877], ["Si", 0.3333, 0.1667, 0.3877], ["Si", 0.5, 0.5, 0.3877], ["Si", 0.6667, 0.8333, 0.3877], ["Si", 0.5, 1.0, 0.3877], ["Si", 0.6667, 0.3333, 0.3877], ["Si", 0.8333, 0.6667, 0.3877], ["Si", 0.8333, 0.1667, 0.3877], ["C", 0.1667, 0.6667, 0.3736], ["C", 0.3333, 0.0, 0.3736], ["C", 0.1667, 0.1667, 0.3736], ["C", 0.3333, 0.5, 0.3736], ["C", 0.5, 0.8333, 0.3736], ["C", 0.5, 0.3333, 0.3736], ["C", 0.6667, 0.6667, 0.3736], ["C", 0.8333, 0.0, 0.3736], ["C", 0.6667, 0.1667, 0.3736], ["C", 0.8333, 0.5, 0.3736], ["C", 0.0, 0.8333, 0.3736], ["C", 0.0, 0.3333, 0.3736], ["H", 0.1667, 0.6667, 0.3497], ["H", 0.3333, 0.0, 0.3497], ["H", 0.1667, 0.1667, 0.3497], ["H", 0.3333, 0.5, 0.3497], ["H", 0.5, 0.8333, 0.3497], ["H", 0.5, 0.3333, 0.3497], ["H", 0.6667, 0.6667, 0.3497], ["H", 0.8333, 0.0, 0.3497], ["H", 0.6667, 0.1667, 0.3497], ["H", 0.8333, 0.5, 0.3497], ["H", 0.0, 0.8333, 0.3497], ["H", 0.0, 0.3333, 0.3497], ["Si", 0.0018, 0.5, 0.9998], ["Si", 0.1683, 0.8319, 0.9999], ["Si", 0.9996, 0.9973, 0.9999], ["Si", 0.1604, 0.3263, 0.9996], ["Si", 0.3316, 0.6675, 0.0032], ["Si", 0.329, 0.1617, 0.9996], ["Si", 0.4967, 0.5001, 0.9999], ["Si", 0.6695, 0.8366, 0.9991], ["Si", 0.5011, 0.0011, 0.9992], ["Si", 0.6667, 0.3323, 0.999], ["Si", 0.8328, 0.6659, 0.9982], ["Si", 0.8326, 0.1673, 0.0003], ["C", 0.1645, 0.666, 0.015], ["C", 0.334, 0.9996, 0.0139], ["C", 0.1653, 0.1637, 0.0139], ["C", 0.3297, 0.4967, 0.0139], ["C", 0.5022, 0.8348, 0.014], ["C", 0.4982, 0.3321, 0.0123], ["C", 0.6652, 0.6663, 0.013], ["C", 0.8348, 0.0013, 0.0137], ["C", 0.6663, 0.167, 0.0137], ["C", 0.833, 0.4993, 0.013], ["C", 0.9999, 0.8314, 0.0133], ["C", 0.9988, 0.3323, 0.0142], ["Si", 0.1655, 0.6665, 0.0568], ["Si", 0.3334, 0.9999, 0.0561], ["Si", 0.1662, 0.1659, 0.0562], ["Si", 0.3326, 0.4989, 0.0563], ["Si", 0.501, 0.8341, 0.0562], ["Si", 0.4998, 0.333, 0.0557], ["Si", 0.6663, 0.6666, 0.0557], ["Si", 0.8337, 0.0003, 0.0561], ["Si", 0.6666, 0.1668, 0.0561], ["Si", 0.8332, 0.4998, 0.0557], ["Si", 1.0, 0.8328, 0.0558], ["Si", 0.9997, 0.3331, 0.0562], ["C", 0.1667, 0.5, 0.0703], ["C", 0.3333, 0.8333, 0.0703], ["C", 0.1667, 1.0, 0.0703], ["C", 0.3333, 0.3333, 0.0703], ["C", 0.5, 0.6667, 0.0703], ["C", 0.5, 0.1667, 0.0703], ["C", 0.6667, 0.5, 0.0703], ["C", 0.8333, 0.8333, 0.0703], ["C", 0.6667, 1.0, 0.0703], ["C", 0.8333, 0.3333, 0.0703], ["C", 0.0, 0.6667, 0.0703], ["C", 0.0, 0.1667, 0.0703], ["Si", 0.1667, 0.5, 0.1127], ["Si", 0.3333, 0.8333, 0.1127], ["Si", 0.1667, 1.0, 0.1127], ["Si", 0.3333, 0.3333, 0.1127], ["Si", 0.5, 0.6667, 0.1127], ["Si", 0.5, 0.1667, 0.1127], ["Si", 0.6667, 0.5, 0.1127], ["Si", 0.8333, 0.8333, 0.1127], ["Si", 0.6667, 1.0, 0.1127], ["Si", 0.8333, 0.3333, 0.1127], ["Si", 0.0, 0.6667, 0.1127], ["Si", 0.0, 0.1667, 0.1127], ["C", 0.1667, 0.6667, 0.1268], ["C", 0.3333, 0.0, 0.1268], ["C", 0.1667, 0.1667, 0.1268], ["C", 0.3333, 0.5, 0.1268], ["C", 0.5, 0.8333, 0.1268], ["C", 0.5, 0.3333, 0.1268], ["C", 0.6667, 0.6667, 0.1268], ["C", 0.8333, 0.0, 0.1268], ["C", 0.6667, 0.1667, 0.1268], ["C", 0.8333, 0.5, 0.1268], ["C", 0.0, 0.8333, 0.1268], ["C", 0.0, 0.3333, 0.1268], ["Si", 0.1667, 0.6667, 0.169], ["Si", 0.3333, 0.0, 0.169], ["Si", 0.1667, 0.1667, 0.169], ["Si", 0.3333, 0.5, 0.169], ["Si", 0.5, 0.8333, 0.169], ["Si", 0.5, 0.3333, 0.169], ["Si", 0.6667, 0.6667, 0.169], ["Si", 0.8333, 0.0, 0.169], ["Si", 0.6667, 0.1667, 0.169], ["Si", 0.8333, 0.5, 0.169], ["Si", 0.0, 0.8333, 0.169], ["Si", 0.0, 0.3333, 0.169], ["C", 1.0, 0.5, 0.1829], ["C", 0.1667, 0.8333, 0.1829], ["C", 0.0, 0.0, 0.1829], ["C", 0.1667, 0.3333, 0.1829], ["C", 0.3333, 0.6667, 0.1829], ["C", 0.3333, 0.1667, 0.1829], ["C", 0.5, 0.5, 0.1829], ["C", 0.6667, 0.8333, 0.1829], ["C", 0.5, 1.0, 0.1829], ["C", 0.6667, 0.3333, 0.1829], ["C", 0.8333, 0.6667, 0.1829], ["C", 0.8333, 0.1667, 0.1829], ["Si", 1.0, 0.5, 0.2253], ["Si", 0.1667, 0.8333, 0.2253], ["Si", 0.0, 0.0, 0.2253], ["Si", 0.1667, 0.3333, 0.2253], ["Si", 0.3333, 0.6667, 0.2253], ["Si", 0.3333, 0.1667, 0.2253], ["Si", 0.5, 0.5, 0.2253], ["Si", 0.6667, 0.8333, 0.2253], ["Si", 0.5, 1.0, 0.2253], ["Si", 0.6667, 0.3333, 0.2253], ["Si", 0.8333, 0.6667, 0.2253], ["Si", 0.8333, 0.1667, 0.2253], ["C", 0.1667, 0.6667, 0.2394], ["C", 0.3333, 0.0, 0.2394], ["C", 0.1667, 0.1667, 0.2394], ["C", 0.3333, 0.5, 0.2394], ["C", 0.5, 0.8333, 0.2394], ["C", 0.5, 0.3333, 0.2394], ["C", 0.6667, 0.6667, 0.2394], ["C", 0.8333, 0.0, 0.2394], ["C", 0.6667, 0.1667, 0.2394], ["C", 0.8333, 0.5, 0.2394], ["C", 0.0, 0.8333, 0.2394], ["C", 0.0, 0.3333, 0.2394], ["H", 0.1667, 0.6667, 0.2634], ["H", 0.3333, 0.0, 0.2634], ["H", 0.1667, 0.1667, 0.2634], ["H", 0.3333, 0.5, 0.2634], ["H", 0.5, 0.8333, 0.2634], ["H", 0.5, 0.3333, 0.2634], ["H", 0.6667, 0.6667, 0.2634], ["H", 0.8333, 0.0, 0.2634], ["H", 0.6667, 0.1667, 0.2634], ["H", 0.8333, 0.5, 0.2634], ["H", 0.0, 0.8333, 0.2634], ["H", 0.0, 0.3333, 0.2634], ["O", 0.8763, 0.4539, 0.8623], ["Tm", 0.3654, 0.7463, 0.8083], ["Tm", 0.8388, 0.2779, 0.7474], ["O", 0.6656, 0.3275, 0.9616], ["O", 0.3504, 0.3988, 0.9021], ["O", 0.6765, 0.8429, 0.6523], ["Tm", 0.5652, 0.1477, 0.809], ["O", 0.6172, 0.3832, 0.8253], ["O", 0.2255, 0.8585, 0.9019], ["Tm", 0.4857, 0.3188, 0.9339], ["O", 0.9883, 0.2133, 0.7689], ["O", 0.173, 0.842, 0.6481], ["O", 0.828, 0.6582, 0.6513], ["O", 0.4649, 0.3258, 0.7035], ["Tm", 0.8498, 0.3447, 0.9368], ["O", 0.154, 0.317, 0.963], ["O", 0.1324, 0.7719, 0.7067], ["Tm", 0.1465, 0.6696, 0.7459], ["Tm", 0.5624, 0.5376, 0.8046], ["O", 0.5022, 0.9996, 0.6495], ["Tm", 0.0894, 0.4217, 0.6843], ["O", 0.0912, 0.3168, 0.8434], ["Tm", 0.8567, 0.2258, 0.8526], ["O", 0.9687, 0.9297, 0.7787], ["O", 0.993, 0.6877, 0.7735], ["O", 0.4842, 0.4979, 0.962], ["O", 0.7449, 0.7292, 0.828], ["O", 0.4526, 0.0372, 0.7086], ["Tm", 0.3857, 0.9963, 0.8683], ["Tm", 0.4237, 0.5675, 0.742], ["O", 0.6624, 0.487, 0.9083], ["O", 0.0355, 0.79, 0.8438], ["O", 0.9989, 0.9925, 0.6508], ["O", 0.8634, 0.3298, 0.8026], ["O", 0.0261, 0.4532, 0.7289], ["O", 0.1833, 0.8361, 0.9632], ["O", 0.6244, 0.1454, 0.8553], ["O", 0.0595, 0.0543, 0.8994], ["O", 0.495, 0.4923, 0.6507], ["O", 0.458, 0.1808, 0.8973], ["Tm", 0.0054, 0.8182, 0.6764], ["Tm", 0.6436, 0.3572, 0.871], ["O", 0.3191, 0.1525, 0.9622], ["Tm", 0.1319, 0.876, 0.8007], ["O", 0.5816, 0.949, 0.7972], ["Tm", 0.366, 0.8304, 0.9363], ["Tm", 0.3307, 0.8537, 0.6801], ["O", 0.7178, 0.5131, 0.7724], ["O", 0.0027, 0.9959, 0.9626], ["Tm", 0.1086, 0.4023, 0.8002], ["Tm", 0.1284, 0.2747, 0.8871], ["O", 0.0064, 0.4942, 0.963], ["Tm", 0.6637, 0.4777, 0.6804], ["Tm", 0.8679, 0.5303, 0.8111], ["O", 0.6606, 0.3272, 0.6489], ["Tm", 0.292, 0.5003, 0.9388], ["O", 0.1174, 0.6033, 0.8192], ["Tm", 0.7667, 0.9097, 0.8018], ["Tm", 0.8586, 0.0255, 0.6819], ["O", 0.1797, 0.5183, 0.8957], ["Tm", 0.8133, 0.7215, 0.7494], ["Tm", 0.393, 0.6083, 0.8745], ["Tm", 0.2855, 0.2818, 0.6779], ["O", 0.3389, 0.6799, 0.6508], ["O", 0.4113, 0.3923, 0.7684], ["O", 0.5017, 0.0001, 0.9627], ["O", 0.7821, 0.838, 0.903], ["O", 0.3229, 0.6691, 0.9669], ["O", 0.4348, 0.7677, 0.715], ["O", 0.9274, 0.905, 0.7146], ["Tm", 0.0556, 0.0989, 0.7437], ["O", 0.0065, 0.5025, 0.6511], ["O", 0.47, 0.7098, 0.916], ["Tm", 0.5148, 0.9572, 0.7447], ["O", 0.9041, 0.2199, 0.9017], ["O", 0.8259, 0.6674, 0.9621], ["O", 0.6048, 0.1805, 0.7628], ["O", 0.732, 0.3629, 0.7122], ["Tm", 0.8974, 0.8745, 0.8638], ["Tm", 0.1598, 0.9819, 0.9338], ["O", 0.8324, 0.1725, 0.963], ["O", 0.8549, 0.026, 0.8422], ["O", 0.4078, 0.5801, 0.8267], ["O", 0.3489, 0.7765, 0.857], ["O", 0.6291, 0.7232, 0.7707], ["O", 0.3033, 0.8618, 0.7723], ["O", 0.3289, 0.1572, 0.6487], ["O", 0.3426, 0.03, 0.8239], ["O", 0.8276, 0.17, 0.6523], ["Tm", 0.6407, 0.168, 0.6815], ["O", 0.1641, 0.3386, 0.648], ["Tm", 0.862, 0.0242, 0.9324], ["Tm", 0.6696, 0.671, 0.9338], ["Tm", 0.1055, 0.6479, 0.8673], ["O", 0.0659, 0.1995, 0.7016], ["O", 0.3094, 0.4849, 0.7001], ["O", 0.7431, 0.0868, 0.7171], ["Tm", 0.5007, 0.6688, 0.6781], ["Tm", 0.5588, 0.3369, 0.7446], ["O", 0.273, 0.5834, 0.7714], ["O", 0.6883, 0.8503, 0.9624], ["O", 0.6414, 0.6268, 0.7124]]}, "definitions": "The barrier for holes is the channel's valence edge less the insulator's, and that for electrons is the insulator's conduction edge less the channel's. By our own rule, the glass's valence edge passes over one filled level for every 20 anions, which in oxides usually puts it 0.2 to 0.7 eV under the highest, and with nitrogen can put it further. Its conduction edge passes over up to as many empty levels that are spread over fewer than ten atoms.", "run_times": ["r²SCAN and HSE06 on the channel's crystal in our DFT code (8 atoms): 8 s on 16 vCPUs (Intel Xeon).", "melt, quench and vibrations of the glass with PET-MAD, 6 runs (100 atoms): 1,040 to 2,305 s each on 4 vCPUs (AMD EPYC, Intel Xeon).", "r²SCAN relaxation of the glass in our DFT code, 6 runs (100 atoms): 101 to 878 s each on 16 vCPUs (AMD EPYC, Intel Xeon).", "levels of the glass in our DFT code, once with HSE06 and twice with dielectric-dependent PBE0, 6 runs (100 atoms): 205 to 472 s each on 16 vCPUs (AMD EPYC, Intel Xeon).", "melt and quench of the insulator on the channel with PET-MAD, 10 runs (270 atoms): 822 to 1,929 s each on 16 vCPUs (AMD EPYC, Intel Xeon).", "r²SCAN relaxation of the stack in our DFT code, 10 runs (366 atoms): 177 to 464 s each on 16 vCPUs (AMD EPYC, Intel Xeon)."]}